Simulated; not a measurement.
{"material": "amorphous Be₂La₂O₅ on GaN", "family": "amorphous insulators on GaN and silicon carbide", "design": {"channel": "GaN", "host": "Be", "guest": "La", "share": 0.5, "nitrogen": 0}, "what": "one periodic stack of amorphous Be₂La₂O₅ and GaN(0001), with two interfaces", "formula": "Be26Ga120La26H18N120O74", "method": "Quenched from the melt with the learned potential PET-MAD, and partly relaxed in r²SCAN with the channel's inner planes held. The barriers use this stack's line-up, HSE06 edges for the channel, and dielectric-dependent PBE0 edges for the vibrating glass. The channel is two mirrored halves, whose backs are capped with hydrogen and face each other across a gap.", "check_against_measurements": {"summary": "Barriers for holes were compared with 18 photoemission values from three groups, mostly of simple oxides on GaN. A change of insulator within one group's values was 0.63 eV off, against 1.03 eV for predicting no change, but among the metal oxides alone it was hardly better than predicting no change. Barriers for electrons failed the same check (1.6 eV off, no better than no change), and oxynitrides, the interface's own dipole and the other properties are unchecked.", "properties": {"barrier for holes": {"bar": "missed, with an error in a change of 0.63 eV, where 0.5 was allowed and predicting no change gives 1.03", "least_change_taken_as_resolved": "0.65 eV"}}, "failed": {"barrier for electrons": "an error in a change of 1.63 eV, against a bar of 0.50 and 1.60 for predicting no change"}}, "known_limit": "Against 12 measured cases on GaN and SiC, ten of this method's conduction edges were within about 0.8 eV, as often high as low. MgO's was about 3 eV too low, and that of an oxide of Al and Ti 1.5 eV too high. So a change in the barrier for electrons between insulators was no better than predicting none.", "caveats": ["By our own rule, a cell is partly crystallised if its cations' strongest Bragg peak is over half a perfect crystal's. Glassy ones have 0.15 to 0.4 of it, and some lie between.", "The hybrid's gaps of these glasses can miss those of real films by about 2 eV either way. Silica's is 9.9 eV against a measured 8.9 (Afanas'ev and Stesmans, 2000), and MgO's barriers on GaN are 2.3 eV for holes and 0.1 for electrons, against a measured 1.2 and 2.8 (Supardan and colleagues, 2019)."], "against_photoemission": "This very pair wasn't compared. In the check's La₂O₃ on GaN, the barrier for holes is 0.97 eV below one group's measured value. This design may miss by another amount.", "quench_ps": 14.4, "partly_crystallised": false, "strongest_bragg_peak_of_the_cations": 0.199, "barriers_ev": {"electrons": 2.067, "holes": 0.676}, "r2scan_gap_at_one_k_point_ev": 2.191, "largest_force_left_ev_angstrom": 0.099, "structure_from_learned_potential": {"lattice_angstrom": [[9.567, 5.524, 0.0], [-9.567, 5.524, 0.0], [0.0, 0.0, 46.148]], "sites_fractional": [["Ga", 0.0028, 0.5005, 0.6055], ["Ga", 0.1742, 0.8289, 0.6102], ["Ga", 0.9953, 0.9987, 0.5998], ["Ga", 0.1653, 0.3333, 0.6056], ["Ga", 0.3325, 0.6636, 0.608], ["Ga", 0.3216, 0.1598, 0.6078], ["Ga", 0.4947, 0.497, 0.6068], ["Ga", 0.6574, 0.8249, 0.6074], ["Ga", 0.5005, 0.9944, 0.606], ["Ga", 0.6547, 0.3232, 0.6091], ["Ga", 0.8305, 0.6575, 0.6093], ["Ga", 0.829, 0.1757, 0.6112], ["N", 0.1684, 0.6673, 0.5928], ["N", 0.3319, 0.9981, 0.5948], ["N", 0.1616, 0.164, 0.5917], ["N", 0.3301, 0.498, 0.5926], ["N", 0.4956, 0.8276, 0.592], ["N", 0.4907, 0.3269, 0.5945], ["N", 0.6696, 0.6639, 0.5942], ["N", 0.8275, 0.0014, 0.5968], ["N", 0.6639, 0.1647, 0.5935], ["N", 0.8272, 0.4917, 0.5947], ["N", 0.0007, 0.8307, 0.5969], ["N", 0.9968, 0.3308, 0.5936], ["Ga", 0.168, 0.6672, 0.5513], ["Ga", 0.3332, 0.9996, 0.5521], ["Ga", 0.1685, 0.1684, 0.5499], ["Ga", 0.3333, 0.5007, 0.5511], ["Ga", 0.4985, 0.8322, 0.5509], ["Ga", 0.4993, 0.3325, 0.552], ["Ga", 0.6672, 0.6662, 0.5518], ["Ga", 0.8298, 0.0009, 0.5517], ["Ga", 0.6667, 0.167, 0.5517], ["Ga", 0.8319, 0.4981, 0.552], ["Ga", 0.0005, 0.8304, 0.5516], ["Ga", 0.9991, 0.3326, 0.5515], ["N", 0.0, 0.5, 0.5378], ["N", 0.1667, 0.8333, 0.5378], ["N", 0.0, 0.0, 0.5378], ["N", 0.1667, 0.3333, 0.5378], ["N", 0.3333, 0.6667, 0.5378], ["N", 0.3333, 0.1667, 0.5378], ["N", 0.5, 0.5, 0.5378], ["N", 0.6667, 0.8333, 0.5378], ["N", 0.5, 0.0, 0.5378], ["N", 0.6667, 0.3333, 0.5378], ["N", 0.8333, 0.6667, 0.5378], ["N", 0.8333, 0.1667, 0.5378], ["Ga", 0.0, 0.5, 0.4954], ["Ga", 0.1667, 0.8333, 0.4954], ["Ga", 0.0, 0.0, 0.4954], ["Ga", 0.1667, 0.3333, 0.4954], ["Ga", 0.3333, 0.6667, 0.4954], ["Ga", 0.3333, 0.1667, 0.4954], ["Ga", 0.5, 0.5, 0.4954], ["Ga", 0.6667, 0.8333, 0.4954], ["Ga", 0.5, 0.0, 0.4954], ["Ga", 0.6667, 0.3333, 0.4954], ["Ga", 0.8333, 0.6667, 0.4954], ["Ga", 0.8333, 0.1667, 0.4954], ["N", 0.1667, 0.6667, 0.4816], ["N", 0.3333, 1.0, 0.4816], ["N", 0.1667, 0.1667, 0.4816], ["N", 0.3333, 0.5, 0.4816], ["N", 0.5, 0.8333, 0.4816], ["N", 0.5, 0.3333, 0.4816], ["N", 0.6667, 0.6667, 0.4816], ["N", 0.8333, 1.0, 0.4816], ["N", 0.6667, 0.1667, 0.4816], ["N", 0.8333, 0.5, 0.4816], ["N", 0.0, 0.8333, 0.4816], ["N", 1.0, 0.3333, 0.4816], ["Ga", 0.1667, 0.6667, 0.4392], ["Ga", 0.3333, 1.0, 0.4392], ["Ga", 0.1667, 0.1667, 0.4392], ["Ga", 0.3333, 0.5, 0.4392], ["Ga", 0.5, 0.8333, 0.4392], ["Ga", 0.5, 0.3333, 0.4392], ["Ga", 0.6667, 0.6667, 0.4392], ["Ga", 0.8333, 1.0, 0.4392], ["Ga", 0.6667, 0.1667, 0.4392], ["Ga", 0.8333, 0.5, 0.4392], ["Ga", 0.0, 0.8333, 0.4392], ["Ga", 1.0, 0.3333, 0.4392], ["N", 0.0, 0.5, 0.4253], ["N", 0.1667, 0.8333, 0.4253], ["N", 0.0, 0.0, 0.4253], ["N", 0.1667, 0.3333, 0.4253], ["N", 0.3333, 0.6667, 0.4253], ["N", 0.3333, 0.1667, 0.4253], ["N", 0.5, 0.5, 0.4253], ["N", 0.6667, 0.8333, 0.4253], ["N", 0.5, 0.0, 0.4253], ["N", 0.6667, 0.3333, 0.4253], ["N", 0.8333, 0.6667, 0.4253], ["N", 0.8333, 0.1667, 0.4253], ["Ga", 0.0, 0.5, 0.3829], ["Ga", 0.1667, 0.8333, 0.3829], ["Ga", 0.0, 0.0, 0.3829], ["Ga", 0.1667, 0.3333, 0.3829], ["Ga", 0.3333, 0.6667, 0.3829], ["Ga", 0.3333, 0.1667, 0.3829], ["Ga", 0.5, 0.5, 0.3829], ["Ga", 0.6667, 0.8333, 0.3829], ["Ga", 0.5, 0.0, 0.3829], ["Ga", 0.6667, 0.3333, 0.3829], ["Ga", 0.8333, 0.6667, 0.3829], ["Ga", 0.8333, 0.1667, 0.3829], ["N", 0.1667, 0.6667, 0.369], ["N", 0.3333, 1.0, 0.369], ["N", 0.1667, 0.1667, 0.369], ["N", 0.3333, 0.5, 0.369], ["N", 0.5, 0.8333, 0.369], ["N", 0.5, 0.3333, 0.369], ["N", 0.6667, 0.6667, 0.369], ["N", 0.8333, 1.0, 0.369], ["N", 0.6667, 0.1667, 0.369], ["N", 0.8333, 0.5, 0.369], ["N", 0.0, 0.8333, 0.369], ["N", 1.0, 0.3333, 0.369], ["H", 0.3333, 1.0, 0.3469], ["H", 0.1667, 0.1667, 0.3469], ["H", 0.3333, 0.5, 0.3469], ["H", 0.5, 0.8333, 0.3469], ["H", 0.6667, 0.6667, 0.3469], ["H", 0.6667, 0.1667, 0.3469], ["H", 0.8333, 0.5, 0.3469], ["H", 0.0, 0.8333, 0.3469], ["H", 1.0, 0.3333, 0.3469], ["Ga", 0.9962, 0.4987, 0.9985], ["Ga", 0.1621, 0.8319, 0.9987], ["Ga", 0.0007, 0.9999, 0.0019], ["Ga", 0.1664, 0.3317, 0.0004], ["Ga", 0.3278, 0.661, 0.0008], ["Ga", 0.3321, 0.1663, 0.0015], ["Ga", 0.5086, 0.5035, 0.0015], ["Ga", 0.6684, 0.8322, 0.9989], ["Ga", 0.5003, 0.0071, 0.9982], ["Ga", 0.6663, 0.3303, 0.0033], ["Ga", 0.8345, 0.6702, 0.0029], ["Ga", 0.8308, 0.163, 0.9991], ["N", 0.1624, 0.6655, 0.0134], ["N", 0.3316, 0.9971, 0.0131], ["N", 0.1668, 0.1664, 0.0149], ["N", 0.3356, 0.4975, 0.0138], ["N", 0.4995, 0.836, 0.0109], ["N", 0.4999, 0.3328, 0.015], ["N", 0.6682, 0.6709, 0.0157], ["N", 0.8324, 0.9985, 0.0136], ["N", 0.6663, 0.1629, 0.015], ["N", 0.8318, 0.5003, 0.0143], ["N", 0.0015, 0.8353, 0.0154], ["N", 0.998, 0.3319, 0.0127], ["Ga", 0.1656, 0.6666, 0.0558], ["Ga", 0.3332, 0.999, 0.0559], ["Ga", 0.1669, 0.1668, 0.0568], ["Ga", 0.3336, 0.4994, 0.0563], ["Ga", 0.5004, 0.8343, 0.0552], ["Ga", 0.4998, 0.3334, 0.057], ["Ga", 0.6668, 0.6676, 0.0572], ["Ga", 0.8329, 0.9997, 0.0561], ["Ga", 0.6665, 0.1652, 0.0567], ["Ga", 0.8339, 0.5002, 0.0566], ["Ga", 0.001, 0.834, 0.057], ["Ga", 0.9995, 0.3332, 0.0556], ["N", 0.0, 0.5, 0.0701], ["N", 0.1667, 0.8333, 0.0701], ["N", 0.0, 0.0, 0.0701], ["N", 0.1667, 0.3333, 0.0701], ["N", 0.3333, 0.6667, 0.0701], ["N", 0.3333, 0.1667, 0.0701], ["N", 0.5, 0.5, 0.0701], ["N", 0.6667, 0.8333, 0.0701], ["N", 0.5, 0.0, 0.0701], ["N", 0.6667, 0.3333, 0.0701], ["N", 0.8333, 0.6667, 0.0701], ["N", 0.8333, 0.1667, 0.0701], ["Ga", 0.0, 0.5, 0.1126], ["Ga", 0.1667, 0.8333, 0.1126], ["Ga", 0.0, 0.0, 0.1126], ["Ga", 0.1667, 0.3333, 0.1126], ["Ga", 0.3333, 0.6667, 0.1126], ["Ga", 0.3333, 0.1667, 0.1126], ["Ga", 0.5, 0.5, 0.1126], ["Ga", 0.6667, 0.8333, 0.1126], ["Ga", 0.5, 0.0, 0.1126], ["Ga", 0.6667, 0.3333, 0.1126], ["Ga", 0.8333, 0.6667, 0.1126], ["Ga", 0.8333, 0.1667, 0.1126], ["N", 0.1667, 0.6667, 0.1264], ["N", 0.3333, 1.0, 0.1264], ["N", 0.1667, 0.1667, 0.1264], ["N", 0.3333, 0.5, 0.1264], ["N", 0.5, 0.8333, 0.1264], ["N", 0.5, 0.3333, 0.1264], ["N", 0.6667, 0.6667, 0.1264], ["N", 0.8333, 1.0, 0.1264], ["N", 0.6667, 0.1667, 0.1264], ["N", 0.8333, 0.5, 0.1264], ["N", 0.0, 0.8333, 0.1264], ["N", 1.0, 0.3333, 0.1264], ["Ga", 0.1667, 0.6667, 0.1688], ["Ga", 0.3333, 1.0, 0.1688], ["Ga", 0.1667, 0.1667, 0.1688], ["Ga", 0.3333, 0.5, 0.1688], ["Ga", 0.5, 0.8333, 0.1688], ["Ga", 0.5, 0.3333, 0.1688], ["Ga", 0.6667, 0.6667, 0.1688], ["Ga", 0.8333, 1.0, 0.1688], ["Ga", 0.6667, 0.1667, 0.1688], ["Ga", 0.8333, 0.5, 0.1688], ["Ga", 0.0, 0.8333, 0.1688], ["Ga", 1.0, 0.3333, 0.1688], ["N", 0.0, 0.5, 0.1827], ["N", 0.1667, 0.8333, 0.1827], ["N", 0.0, 0.0, 0.1827], ["N", 0.1667, 0.3333, 0.1827], ["N", 0.3333, 0.6667, 0.1827], ["N", 0.3333, 0.1667, 0.1827], ["N", 0.5, 0.5, 0.1827], ["N", 0.6667, 0.8333, 0.1827], ["N", 0.5, 0.0, 0.1827], ["N", 0.6667, 0.3333, 0.1827], ["N", 0.8333, 0.6667, 0.1827], ["N", 0.8333, 0.1667, 0.1827], ["Ga", 0.0, 0.5, 0.2251], ["Ga", 0.1667, 0.8333, 0.2251], ["Ga", 0.0, 0.0, 0.2251], ["Ga", 0.1667, 0.3333, 0.2251], ["Ga", 0.3333, 0.6667, 0.2251], ["Ga", 0.3333, 0.1667, 0.2251], ["Ga", 0.5, 0.5, 0.2251], ["Ga", 0.6667, 0.8333, 0.2251], ["Ga", 0.5, 0.0, 0.2251], ["Ga", 0.6667, 0.3333, 0.2251], ["Ga", 0.8333, 0.6667, 0.2251], ["Ga", 0.8333, 0.1667, 0.2251], ["N", 0.1667, 0.6667, 0.239], ["N", 0.3333, 1.0, 0.239], ["N", 0.1667, 0.1667, 0.239], ["N", 0.3333, 0.5, 0.239], ["N", 0.5, 0.8333, 0.239], ["N", 0.5, 0.3333, 0.239], ["N", 0.6667, 0.6667, 0.239], ["N", 0.8333, 1.0, 0.239], ["N", 0.6667, 0.1667, 0.239], ["N", 0.8333, 0.5, 0.239], ["N", 0.0, 0.8333, 0.239], ["N", 1.0, 0.3333, 0.239], ["H", 0.3333, 1.0, 0.2611], ["H", 0.1667, 0.1667, 0.2611], ["H", 0.3333, 0.5, 0.2611], ["H", 0.5, 0.8333, 0.2611], ["H", 0.6667, 0.6667, 0.2611], ["H", 0.6667, 0.1667, 0.2611], ["H", 0.8333, 0.5, 0.2611], ["H", 0.0, 0.8333, 0.2611], ["H", 1.0, 0.3333, 0.2611], ["La", 0.6155, 0.4952, 0.682], ["O", 0.037, 0.0862, 0.679], ["O", 0.9475, 0.5206, 0.8951], ["La", 0.6372, 0.2679, 0.7413], ["La", 0.3318, 0.6155, 0.727], ["O", 0.2221, 0.3852, 0.7108], ["O", 0.3196, 0.1486, 0.8045], ["O", 0.7929, 0.13, 0.9597], ["O", 0.6689, 0.8083, 0.9582], ["O", 0.5117, 0.2751, 0.918], ["La", 0.14, 0.5407, 0.924], ["Be", 0.762, 0.1016, 0.8204], ["O", 0.452, 0.3635, 0.7655], ["O", 0.2636, 0.778, 0.9043], ["Be", 0.8464, 0.7441, 0.8976], ["O", 0.7226, 0.9545, 0.8329], ["Be", 0.6292, 0.8015, 0.7055], ["O", 0.2507, 0.1161, 0.6463], ["Be", 0.1426, 0.8985, 0.7337], ["O", 0.3095, 0.6352, 0.9616], ["O", 0.6139, 0.3001, 0.7954], ["O", 0.6533, 0.1752, 0.6962], ["O", 0.2245, 0.0041, 0.7098], ["Be", 0.457, 0.2376, 0.7844], ["O", 0.8771, 0.352, 0.7567], ["Be", 0.6882, 0.674, 0.9503], ["O", 0.4656, 0.2827, 0.7038], ["La", 0.7692, 0.5576, 0.8187], ["O", 0.0085, 0.8072, 0.8197], ["O", 0.6551, 0.2933, 0.9636], ["Be", 0.2857, 0.0371, 0.7798], ["O", 0.3486, 0.6196, 0.7907], ["Be", 0.7327, 0.2768, 0.6679], ["O", 0.6208, 0.2993, 0.6486], ["La", 0.3756, 0.1842, 0.8538], ["Be", 0.1913, 0.6613, 0.6608], ["O", 0.6768, 0.0865, 0.7878], ["O", 0.5992, 0.7823, 0.7405], ["O", 0.004, 0.7828, 0.7201], ["Be", 0.8938, 0.0191, 0.6956], ["O", 0.1006, 0.3622, 0.8898], ["O", 0.6885, 0.515, 0.7354], ["O", 0.6645, 0.1621, 0.8383], ["Be", 0.5675, 0.1842, 0.9042], ["O", 0.5305, 0.4406, 0.8434], ["O", 0.1479, 0.9146, 0.7675], ["La", 0.813, 0.7714, 0.7479], ["O", 0.6256, 0.8719, 0.897], ["O", 0.2212, 0.2718, 0.8596], ["O", 0.1507, 0.298, 0.6443], ["Be", 0.475, 0.6453, 0.6584], ["O", 0.1777, 0.9787, 0.8674], ["Be", 0.9056, 0.5351, 0.6587], ["O", 0.5618, 0.5243, 0.9626], ["O", 0.7092, 0.6477, 0.9156], ["La", 0.5694, 0.6345, 0.8742], ["O", 0.1874, 0.8105, 0.6503], ["La", 0.9658, 0.5598, 0.7295], ["La", 0.0745, 0.4854, 0.7952], ["Be", 0.1227, 0.1557, 0.949], ["O", 0.389, 0.5775, 0.9073], ["O", 0.4144, 0.1144, 0.7599], ["La", 0.3535, 0.4232, 0.8068], ["O", 0.0134, 0.0063, 0.9611], ["La", 0.2708, 0.2305, 0.7314], ["La", 0.9496, 0.9768, 0.8379], ["Be", 0.1562, 0.1745, 0.6571], ["O", 0.0315, 0.531, 0.645], ["O", 0.1562, 0.6133, 0.7539], ["O", 0.6317, 0.6115, 0.7849], ["O", 0.4856, 0.7075, 0.8377], ["Be", 0.7053, 0.0711, 0.7], ["O", 0.7146, 0.2147, 0.9128], ["Be", 0.6458, 0.1882, 0.806], ["La", 0.0283, 0.8659, 0.6743], ["La", 0.2361, 0.9783, 0.9179], ["O", 0.4574, 0.0677, 0.8859], ["O", 0.9695, 0.4901, 0.9591], ["O", 0.836, 0.4336, 0.684], ["La", 0.3761, 0.3924, 0.932], ["O", 0.8247, 0.7397, 0.8644], ["La", 0.5163, 0.9241, 0.859], ["Be", 0.3314, 0.658, 0.827], ["O", 0.2922, 0.7758, 0.833], ["Be", 0.4968, 0.2046, 0.9511], ["O", 0.3493, 0.1774, 0.9615], ["O", 0.3258, 0.6504, 0.6481], ["Be", 0.6868, 0.1718, 0.9476], ["O", 0.5173, 0.648, 0.6921], ["O", 0.9428, 0.0991, 0.8797], ["O", 0.8267, 0.2218, 0.6496], ["Be", 0.5903, 0.5005, 0.7609], ["O", 0.5989, 0.9197, 0.6928], ["O", 0.9216, 0.2191, 0.8185], ["La", 0.5906, 0.8179, 0.7907], ["O", 0.218, 0.4984, 0.8384], ["O", 0.1587, 0.6086, 0.6937], ["Be", 0.9838, 0.8269, 0.9504], ["Be", 0.037, 0.7915, 0.7883], ["O", 0.6074, 0.7975, 0.6453], ["O", 0.1554, 0.3093, 0.7746], ["Be", 0.1953, 0.3971, 0.8628], ["La", 0.0367, 0.3501, 0.68], ["O", 0.9235, 0.6515, 0.7754], ["La", 0.0998, 0.7372, 0.8596], ["O", 0.1584, 0.1649, 0.9162], ["O", 0.8087, 0.8591, 0.6993], ["O", 0.851, 0.6377, 0.6497], ["La", 0.4171, 0.0803, 0.6763], ["O", 0.9737, 0.8398, 0.9158], ["O", 0.1277, 0.8341, 0.9596], ["O", 0.8407, 0.6988, 0.9631], ["O", 0.9354, 0.502, 0.8331], ["O", 0.4864, 0.5144, 0.6454], ["Be", 0.1022, 0.2086, 0.888], ["La", 0.7868, 0.4814, 0.9318], ["La", 0.9152, 0.1629, 0.766], ["La", 0.8827, 0.3104, 0.8665], ["O", 0.512, 0.9828, 0.6452], ["O", 0.166, 0.3035, 0.9608], ["O", 0.507, 0.0435, 0.9555], ["La", 0.8411, 0.9998, 0.9236], ["Be", 0.5694, 0.899, 0.6602], ["O", 0.857, 0.1202, 0.711], ["La", 0.4666, 0.8137, 0.9343], ["O", 0.8566, 0.9383, 0.7824]]}, "structure_after_r2scan": {"lattice_angstrom": [[9.567, 5.524, 0.0], [-9.567, 5.524, 0.0], [0.0, 0.0, 46.148]], "sites_fractional": [["Ga", 0.0051, 0.503, 0.606], ["Ga", 0.1766, 0.8314, 0.6104], ["Ga", 0.9972, 0.0013, 0.6002], ["Ga", 0.1679, 0.3366, 0.6059], ["Ga", 0.3347, 0.6663, 0.6081], ["Ga", 0.3238, 0.1624, 0.6079], ["Ga", 0.4969, 0.4997, 0.6073], ["Ga", 0.6595, 0.8277, 0.6075], ["Ga", 0.5026, 0.9971, 0.6064], ["Ga", 0.6579, 0.3267, 0.6094], ["Ga", 0.8333, 0.6607, 0.6096], ["Ga", 0.8309, 0.179, 0.6115], ["N", 0.1704, 0.6694, 0.5928], ["N", 0.3339, 0.0007, 0.5947], ["N", 0.1637, 0.1668, 0.5919], ["N", 0.3328, 0.5008, 0.5927], ["N", 0.4976, 0.8303, 0.592], ["N", 0.4929, 0.3296, 0.5947], ["N", 0.6718, 0.6666, 0.5942], ["N", 0.8292, 0.0039, 0.5964], ["N", 0.6659, 0.1677, 0.5936], ["N", 0.83, 0.4949, 0.5948], ["N", 0.0031, 0.8333, 0.5966], ["N", 0.9992, 0.3334, 0.5937], ["Ga", 0.1682, 0.6674, 0.5515], ["Ga", 0.3335, 0.9999, 0.5523], ["Ga", 0.1686, 0.1688, 0.5501], ["Ga", 0.3336, 0.5011, 0.5513], ["Ga", 0.4986, 0.8325, 0.551], ["Ga", 0.4995, 0.333, 0.5523], ["Ga", 0.6675, 0.6665, 0.5521], ["Ga", 0.8299, 0.0012, 0.5519], ["Ga", 0.6669, 0.1674, 0.552], ["Ga", 0.8322, 0.4984, 0.5523], ["Ga", 0.0007, 0.8307, 0.5519], ["Ga", 0.9993, 0.3329, 0.5518], ["N", 0.0, 0.5, 0.5378], ["N", 0.1667, 0.8333, 0.5378], ["N", 0.0, 0.0, 0.5378], ["N", 0.1667, 0.3333, 0.5378], ["N", 0.3333, 0.6667, 0.5378], ["N", 0.3333, 0.1667, 0.5378], ["N", 0.5, 0.5, 0.5378], ["N", 0.6667, 0.8333, 0.5378], ["N", 0.5, 0.0, 0.5378], ["N", 0.6667, 0.3333, 0.5378], ["N", 0.8333, 0.6667, 0.5378], ["N", 0.8333, 0.1667, 0.5378], ["Ga", 0.0, 0.5, 0.4954], ["Ga", 0.1667, 0.8333, 0.4954], ["Ga", 0.0, 0.0, 0.4954], ["Ga", 0.1667, 0.3333, 0.4954], ["Ga", 0.3333, 0.6667, 0.4954], ["Ga", 0.3333, 0.1667, 0.4954], ["Ga", 0.5, 0.5, 0.4954], ["Ga", 0.6667, 0.8333, 0.4954], ["Ga", 0.5, 0.0, 0.4954], ["Ga", 0.6667, 0.3333, 0.4954], ["Ga", 0.8333, 0.6667, 0.4954], ["Ga", 0.8333, 0.1667, 0.4954], ["N", 0.1667, 0.6667, 0.4816], ["N", 0.3333, 1.0, 0.4816], ["N", 0.1667, 0.1667, 0.4816], ["N", 0.3333, 0.5, 0.4816], ["N", 0.5, 0.8333, 0.4816], ["N", 0.5, 0.3333, 0.4816], ["N", 0.6667, 0.6667, 0.4816], ["N", 0.8333, 1.0, 0.4816], ["N", 0.6667, 0.1667, 0.4816], ["N", 0.8333, 0.5, 0.4816], ["N", 0.0, 0.8333, 0.4816], ["N", 1.0, 0.3333, 0.4816], ["Ga", 0.1667, 0.6667, 0.4392], ["Ga", 0.3333, 1.0, 0.4392], ["Ga", 0.1667, 0.1667, 0.4392], ["Ga", 0.3333, 0.5, 0.4392], ["Ga", 0.5, 0.8333, 0.4392], ["Ga", 0.5, 0.3333, 0.4392], ["Ga", 0.6667, 0.6667, 0.4392], ["Ga", 0.8333, 1.0, 0.4392], ["Ga", 0.6667, 0.1667, 0.4392], ["Ga", 0.8333, 0.5, 0.4392], ["Ga", 0.0, 0.8333, 0.4392], ["Ga", 1.0, 0.3333, 0.4392], ["N", 0.0, 0.5, 0.4253], ["N", 0.1667, 0.8333, 0.4253], ["N", 0.0, 0.0, 0.4253], ["N", 0.1667, 0.3333, 0.4253], ["N", 0.3333, 0.6667, 0.4253], ["N", 0.3333, 0.1667, 0.4253], ["N", 0.5, 0.5, 0.4253], ["N", 0.6667, 0.8333, 0.4253], ["N", 0.5, 0.0, 0.4253], ["N", 0.6667, 0.3333, 0.4253], ["N", 0.8333, 0.6667, 0.4253], ["N", 0.8333, 0.1667, 0.4253], ["Ga", 0.0, 0.5, 0.3829], ["Ga", 0.1667, 0.8333, 0.3829], ["Ga", 0.0, 0.0, 0.3829], ["Ga", 0.1667, 0.3333, 0.3829], ["Ga", 0.3333, 0.6667, 0.3829], ["Ga", 0.3333, 0.1667, 0.3829], ["Ga", 0.5, 0.5, 0.3829], ["Ga", 0.6667, 0.8333, 0.3829], ["Ga", 0.5, 0.0, 0.3829], ["Ga", 0.6667, 0.3333, 0.3829], ["Ga", 0.8333, 0.6667, 0.3829], ["Ga", 0.8333, 0.1667, 0.3829], ["N", 0.1667, 0.6667, 0.369], ["N", 0.3333, 1.0, 0.369], ["N", 0.1667, 0.1667, 0.369], ["N", 0.3333, 0.5, 0.369], ["N", 0.5, 0.8333, 0.369], ["N", 0.5, 0.3333, 0.369], ["N", 0.6667, 0.6667, 0.369], ["N", 0.8333, 1.0, 0.369], ["N", 0.6667, 0.1667, 0.369], ["N", 0.8333, 0.5, 0.369], ["N", 0.0, 0.8333, 0.369], ["N", 1.0, 0.3333, 0.369], ["H", 0.3333, 1.0, 0.3469], ["H", 0.1667, 0.1667, 0.3469], ["H", 0.3333, 0.5, 0.3469], ["H", 0.5, 0.8333, 0.3469], ["H", 0.6667, 0.6667, 0.3469], ["H", 0.6667, 0.1667, 0.3469], ["H", 0.8333, 0.5, 0.3469], ["H", 0.0, 0.8333, 0.3469], ["H", 1.0, 0.3333, 0.3469], ["Ga", 0.9955, 0.499, 0.9991], ["Ga", 0.1641, 0.8331, 0.9987], ["Ga", 0.0022, 0.0008, 0.0023], ["Ga", 0.1677, 0.3331, 0.0016], ["Ga", 0.3318, 0.6607, 0.9996], ["Ga", 0.334, 0.1681, 0.0012], ["Ga", 0.5095, 0.5044, 0.0004], ["Ga", 0.6701, 0.8335, 0.9987], ["Ga", 0.5036, 0.0054, 0.9982], ["Ga", 0.6658, 0.3299, 0.0033], ["Ga", 0.8358, 0.671, 0.0027], ["Ga", 0.8334, 0.1655, 0.9988], ["N", 0.1661, 0.666, 0.0128], ["N", 0.3345, 0.9993, 0.0128], ["N", 0.1686, 0.1667, 0.0154], ["N", 0.3381, 0.4989, 0.014], ["N", 0.5007, 0.8342, 0.0116], ["N", 0.5007, 0.3345, 0.0149], ["N", 0.6691, 0.671, 0.0153], ["N", 0.8337, 0.0001, 0.0136], ["N", 0.6684, 0.1643, 0.015], ["N", 0.8313, 0.5006, 0.0145], ["N", 0.0029, 0.8354, 0.0156], ["N", 0.9991, 0.3336, 0.0133], ["Ga", 0.1665, 0.6668, 0.0554], ["Ga", 0.3336, 0.9994, 0.0555], ["Ga", 0.1671, 0.1667, 0.0569], ["Ga", 0.3343, 0.5, 0.0562], ["Ga", 0.5003, 0.8338, 0.055], ["Ga", 0.4997, 0.3338, 0.0567], ["Ga", 0.6667, 0.6675, 0.0568], ["Ga", 0.8328, 0.9999, 0.0559], ["Ga", 0.6668, 0.1653, 0.0566], ["Ga", 0.8335, 0.5003, 0.0566], ["Ga", 0.001, 0.8339, 0.057], ["Ga", 0.9992, 0.3332, 0.0558], ["N", 0.0, 0.5, 0.0701], ["N", 0.1667, 0.8333, 0.0701], ["N", 0.0, 0.0, 0.0701], ["N", 0.1667, 0.3333, 0.0701], ["N", 0.3333, 0.6667, 0.0701], ["N", 0.3333, 0.1667, 0.0701], ["N", 0.5, 0.5, 0.0701], ["N", 0.6667, 0.8333, 0.0701], ["N", 0.5, 0.0, 0.0701], ["N", 0.6667, 0.3333, 0.0701], ["N", 0.8333, 0.6667, 0.0701], ["N", 0.8333, 0.1667, 0.0701], ["Ga", 0.0, 0.5, 0.1126], ["Ga", 0.1667, 0.8333, 0.1126], ["Ga", 0.0, 0.0, 0.1126], ["Ga", 0.1667, 0.3333, 0.1126], ["Ga", 0.3333, 0.6667, 0.1126], ["Ga", 0.3333, 0.1667, 0.1126], ["Ga", 0.5, 0.5, 0.1126], ["Ga", 0.6667, 0.8333, 0.1126], ["Ga", 0.5, 0.0, 0.1126], ["Ga", 0.6667, 0.3333, 0.1126], ["Ga", 0.8333, 0.6667, 0.1126], ["Ga", 0.8333, 0.1667, 0.1126], ["N", 0.1667, 0.6667, 0.1264], ["N", 0.3333, 1.0, 0.1264], ["N", 0.1667, 0.1667, 0.1264], ["N", 0.3333, 0.5, 0.1264], ["N", 0.5, 0.8333, 0.1264], ["N", 0.5, 0.3333, 0.1264], ["N", 0.6667, 0.6667, 0.1264], ["N", 0.8333, 1.0, 0.1264], ["N", 0.6667, 0.1667, 0.1264], ["N", 0.8333, 0.5, 0.1264], ["N", 0.0, 0.8333, 0.1264], ["N", 1.0, 0.3333, 0.1264], ["Ga", 0.1667, 0.6667, 0.1688], ["Ga", 0.3333, 1.0, 0.1688], ["Ga", 0.1667, 0.1667, 0.1688], ["Ga", 0.3333, 0.5, 0.1688], ["Ga", 0.5, 0.8333, 0.1688], ["Ga", 0.5, 0.3333, 0.1688], ["Ga", 0.6667, 0.6667, 0.1688], ["Ga", 0.8333, 1.0, 0.1688], ["Ga", 0.6667, 0.1667, 0.1688], ["Ga", 0.8333, 0.5, 0.1688], ["Ga", 0.0, 0.8333, 0.1688], ["Ga", 1.0, 0.3333, 0.1688], ["N", 0.0, 0.5, 0.1827], ["N", 0.1667, 0.8333, 0.1827], ["N", 0.0, 0.0, 0.1827], ["N", 0.1667, 0.3333, 0.1827], ["N", 0.3333, 0.6667, 0.1827], ["N", 0.3333, 0.1667, 0.1827], ["N", 0.5, 0.5, 0.1827], ["N", 0.6667, 0.8333, 0.1827], ["N", 0.5, 0.0, 0.1827], ["N", 0.6667, 0.3333, 0.1827], ["N", 0.8333, 0.6667, 0.1827], ["N", 0.8333, 0.1667, 0.1827], ["Ga", 0.0, 0.5, 0.2251], ["Ga", 0.1667, 0.8333, 0.2251], ["Ga", 0.0, 0.0, 0.2251], ["Ga", 0.1667, 0.3333, 0.2251], ["Ga", 0.3333, 0.6667, 0.2251], ["Ga", 0.3333, 0.1667, 0.2251], ["Ga", 0.5, 0.5, 0.2251], ["Ga", 0.6667, 0.8333, 0.2251], ["Ga", 0.5, 0.0, 0.2251], ["Ga", 0.6667, 0.3333, 0.2251], ["Ga", 0.8333, 0.6667, 0.2251], ["Ga", 0.8333, 0.1667, 0.2251], ["N", 0.1667, 0.6667, 0.239], ["N", 0.3333, 1.0, 0.239], ["N", 0.1667, 0.1667, 0.239], ["N", 0.3333, 0.5, 0.239], ["N", 0.5, 0.8333, 0.239], ["N", 0.5, 0.3333, 0.239], ["N", 0.6667, 0.6667, 0.239], ["N", 0.8333, 1.0, 0.239], ["N", 0.6667, 0.1667, 0.239], ["N", 0.8333, 0.5, 0.239], ["N", 0.0, 0.8333, 0.239], ["N", 1.0, 0.3333, 0.239], ["H", 0.3333, 1.0, 0.2611], ["H", 0.1667, 0.1667, 0.2611], ["H", 0.3333, 0.5, 0.2611], ["H", 0.5, 0.8333, 0.2611], ["H", 0.6667, 0.6667, 0.2611], ["H", 0.6667, 0.1667, 0.2611], ["H", 0.8333, 0.5, 0.2611], ["H", 0.0, 0.8333, 0.2611], ["H", 1.0, 0.3333, 0.2611], ["La", 0.6275, 0.5104, 0.6825], ["O", 0.0375, 0.0913, 0.6772], ["O", 0.9508, 0.5388, 0.8956], ["La", 0.6547, 0.2856, 0.7417], ["La", 0.3407, 0.6235, 0.7283], ["O", 0.2201, 0.3877, 0.7129], ["O", 0.3378, 0.1695, 0.8056], ["O", 0.8036, 0.1453, 0.9593], ["O", 0.6742, 0.8142, 0.9582], ["O", 0.5148, 0.2991, 0.9168], ["La", 0.1377, 0.5708, 0.9257], ["Be", 0.7812, 0.1279, 0.8198], ["O", 0.4652, 0.3826, 0.7661], ["O", 0.2705, 0.7989, 0.9055], ["Be", 0.8567, 0.7555, 0.8978], ["O", 0.7418, 0.9812, 0.8323], ["Be", 0.6359, 0.8102, 0.7056], ["O", 0.2557, 0.1221, 0.6464], ["Be", 0.1569, 0.917, 0.7341], ["O", 0.3254, 0.6325, 0.9601], ["O", 0.6332, 0.3258, 0.7948], ["O", 0.6612, 0.1845, 0.6964], ["O", 0.2384, 0.0212, 0.71], ["Be", 0.4734, 0.2584, 0.7849], ["O", 0.8955, 0.3709, 0.7557], ["Be", 0.6923, 0.6805, 0.9498], ["O", 0.4779, 0.2983, 0.7041], ["La", 0.7893, 0.5767, 0.8183], ["O", 0.0271, 0.8289, 0.8195], ["O", 0.6421, 0.2929, 0.9637], ["Be", 0.3025, 0.0569, 0.781], ["O", 0.3626, 0.6421, 0.7923], ["Be", 0.7404, 0.2865, 0.6682], ["O", 0.6292, 0.3097, 0.6489], ["La", 0.3895, 0.21, 0.8558], ["Be", 0.1992, 0.6691, 0.6609], ["O", 0.6959, 0.1132, 0.7877], ["O", 0.606, 0.7931, 0.7405], ["O", 0.019, 0.802, 0.7204], ["Be", 0.8972, 0.0256, 0.6948], ["O", 0.1153, 0.3885, 0.8952], ["O", 0.7008, 0.532, 0.7357], ["O", 0.6879, 0.1907, 0.8383], ["Be", 0.5712, 0.2016, 0.9046], ["O", 0.5574, 0.463, 0.8429], ["O", 0.1643, 0.9379, 0.7678], ["La", 0.8249, 0.7881, 0.7483], ["O", 0.6452, 0.8912, 0.8969], ["O", 0.2721, 0.3264, 0.8708], ["O", 0.1613, 0.3093, 0.6447], ["Be", 0.4803, 0.6522, 0.6586], ["O", 0.1844, 0.0035, 0.8681], ["Be", 0.9119, 0.5416, 0.6591], ["O", 0.5583, 0.525, 0.961], ["O", 0.7163, 0.6596, 0.9152], ["La", 0.5887, 0.6516, 0.8724], ["O", 0.1921, 0.8154, 0.6502], ["La", 0.9836, 0.5794, 0.7299], ["La", 0.0997, 0.5082, 0.7966], ["Be", 0.1333, 0.1628, 0.9512], ["O", 0.3768, 0.584, 0.8981], ["O", 0.4313, 0.133, 0.761], ["La", 0.3784, 0.4534, 0.808], ["O", 0.0215, 0.0111, 0.9621], ["La", 0.2856, 0.2434, 0.733], ["La", 0.9632, 0.9932, 0.838], ["Be", 0.1616, 0.1821, 0.6568], ["O", 0.037, 0.5366, 0.6452], ["O", 0.1749, 0.638, 0.7546], ["O", 0.6453, 0.6313, 0.7853], ["O", 0.5107, 0.7341, 0.837], ["Be", 0.7135, 0.0806, 0.7], ["O", 0.7133, 0.2259, 0.9141], ["Be", 0.6657, 0.2155, 0.8061], ["La", 0.0381, 0.8775, 0.6745], ["La", 0.2417, 0.9938, 0.9187], ["O", 0.4633, 0.085, 0.8863], ["O", 0.9637, 0.4951, 0.9602], ["O", 0.844, 0.4423, 0.6847], ["La", 0.3576, 0.4113, 0.9297], ["O", 0.8422, 0.7607, 0.8645], ["La", 0.5402, 0.9525, 0.859], ["Be", 0.3524, 0.6828, 0.8291], ["O", 0.3191, 0.8057, 0.8346], ["Be", 0.4993, 0.2591, 0.9498], ["O", 0.348, 0.1898, 0.961], ["O", 0.3324, 0.6578, 0.648], ["Be", 0.6808, 0.17, 0.9483], ["O", 0.5221, 0.657, 0.6922], ["O", 0.9658, 0.1307, 0.8786], ["O", 0.831, 0.2284, 0.6497], ["Be", 0.6041, 0.5183, 0.7616], ["O", 0.6073, 0.9293, 0.6927], ["O", 0.9411, 0.2447, 0.8178], ["La", 0.6037, 0.8442, 0.7901], ["O", 0.243, 0.5272, 0.8425], ["O", 0.1692, 0.6178, 0.6938], ["Be", 0.9877, 0.8303, 0.9506], ["Be", 0.0532, 0.8137, 0.788], ["O", 0.6136, 0.8051, 0.6454], ["O", 0.1755, 0.3366, 0.7766], ["Be", 0.2545, 0.4674, 0.8737], ["La", 0.0438, 0.358, 0.6806], ["O", 0.9394, 0.6737, 0.7752], ["La", 0.1186, 0.7625, 0.8592], ["O", 0.1553, 0.1727, 0.9181], ["O", 0.8139, 0.8652, 0.6988], ["O", 0.858, 0.6449, 0.6499], ["La", 0.428, 0.0948, 0.6768], ["O", 0.9818, 0.8496, 0.9165], ["O", 0.1306, 0.8347, 0.9597], ["O", 0.8426, 0.7021, 0.9631], ["O", 0.9599, 0.5276, 0.8335], ["O", 0.4932, 0.5223, 0.6458], ["Be", 0.1215, 0.2395, 0.8897], ["La", 0.7841, 0.4847, 0.9311], ["La", 0.937, 0.1868, 0.7661], ["La", 0.9141, 0.3351, 0.8656], ["O", 0.5165, 0.9896, 0.6453], ["O", 0.1668, 0.3079, 0.9625], ["O", 0.5222, 0.0273, 0.9574], ["La", 0.8615, 0.0221, 0.923], ["Be", 0.5757, 0.907, 0.6602], ["O", 0.8649, 0.1291, 0.7108], ["La", 0.4797, 0.8246, 0.9328], ["O", 0.872, 0.9593, 0.7818]]}, "definitions": "The barrier for holes is the channel's valence edge less the insulator's, and that for electrons is the insulator's conduction edge less the channel's. By our own rule, the glass's valence edge passes over one filled level for every 20 anions, which in oxides usually puts it 0.2 to 0.7 eV under the highest, and with nitrogen can put it further. Its conduction edge passes over up to as many empty levels that are spread over fewer than ten atoms.", "run_times": ["r²SCAN and HSE06 on the channel's crystal (4 atoms): 11 s on 16 vCPUs (Intel Xeon).", "melt, quench and vibrations of the glass with PET-MAD, 6 runs (108 atoms): 2,300 to 4,019 s each on 4 vCPUs (AMD EPYC).", "r²SCAN relaxation of the glass in the DFT code, 6 runs (108 atoms): 173 to 615 s each on 16 vCPUs (AMD EPYC, Intel Xeon).", "levels of the glass in the DFT code, once with HSE06 and twice with dielectric-dependent PBE0, 6 runs (108 atoms): 226 to 389 s each on 16 vCPUs (AMD EPYC, Intel Xeon).", "melt and quench of the insulator on the channel with PET-MAD, 10 runs (294 atoms): 801 to 4,355 s each on 16 vCPUs (AMD EPYC, Intel Xeon).", "r²SCAN relaxation of the stack in the DFT code, 10 runs (384 atoms): 479 to 1,226 s each on 16 vCPUs (AMD EPYC, Intel Xeon)."]}